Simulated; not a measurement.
{"formula": "BiScO3", "space_group": "C2/c", "property": "Raman spectrum", "method": {"name": "harmonic modes at Γ, from force constants, Born charges and Raman tensors by perturbation theory in r²SCAN, with Placzek's formula for a powder's areas at 532 nm and 300 K, off resonance", "program": "The DFT code, with our own scripts for the modes, their symmetries and their areas", "known_error": "In our tests on 40 insulators, half of 110 measured Raman lines were met within 1.4%, and nine in ten within 7%; the line of largest area was the one that is measured strongest in 8 of 10 crystals (whose spectra we took from memory), and no efficiency was set against a measured one."}, "notes": ["Strongest means of largest area. Widths aren't calculated, and a narrow line may stand taller.", "Only a few kinds of bond are examined in naming a mode's motion, so it may also stretch others.", "The vibrations are calculated without spin–orbit coupling, which can shift them with such heavy atoms.", "The remaining notes are on the crystal's structure and ground state.", "With spin–orbit coupling a gap in r²SCAN is usually too narrow, so it needn't be nearer the real one than the gap without."], "caution": "Some of these results are doubtful; see the notes after them.", "structure": {"cell": {"a": 9.889, "b": 5.834, "c": 10.063, "beta": 108.47}, "sites": [["Bi", "8f", 0.1354, 0.1826, 0.6337], ["Sc", "4c", 0.25, 0.25, 0], ["Sc", "4e", 0, 0.2479, 0.25], ["O", "8f", 0.0809, 0.182, 0.082], ["O", "8f", 0.1474, 0.0317, 0.8344], ["O", "8f", 0.1602, 0.4642, 0.3673]], "relaxed_in": "r²SCAN", "starting_structure": "a calculated one from the Materials Project"}, "values": {"lines_allowed_by_symmetry": 27, "strongest_line_cm-1": 400, "strongest_line_percent_of_area": 23, "strongest_line_efficiency_1e-9_per_cm_per_sr": 480, "total_efficiency_1e-9_per_cm_per_sr": 2000, "lines": [{"frequency_cm-1": 49, "symmetry": "Bg", "area_percent_of_strongest": null, "kinetic_energy_and_motion": "Bi 76%, O 21%"}, {"frequency_cm-1": 55, "symmetry": "Ag", "area_percent_of_strongest": 45, "kinetic_energy_and_motion": "Bi 80%"}, {"frequency_cm-1": 91, "symmetry": "Ag", "area_percent_of_strongest": 31, "kinetic_energy_and_motion": "Bi 93%"}, {"frequency_cm-1": 97, "symmetry": "Bg", "area_percent_of_strongest": 6, "kinetic_energy_and_motion": "Bi 93%"}, {"frequency_cm-1": 103, "symmetry": "Bg", "area_percent_of_strongest": 9, "kinetic_energy_and_motion": "Bi 88%"}, {"frequency_cm-1": 115, "symmetry": "Ag", "area_percent_of_strongest": 16, "kinetic_energy_and_motion": "Bi 97%"}, {"frequency_cm-1": 125, "symmetry": "Bg", "area_percent_of_strongest": 3, "kinetic_energy_and_motion": "O 80%, Bi 16%"}, {"frequency_cm-1": 206, "symmetry": "Ag", "area_percent_of_strongest": 75, "kinetic_energy_and_motion": "O 82%"}, {"frequency_cm-1": 238, "symmetry": "Bg", "area_percent_of_strongest": 2, "kinetic_energy_and_motion": "Sc 50%, O 43%"}, {"frequency_cm-1": 259, "symmetry": "Ag", "area_percent_of_strongest": 9, "kinetic_energy_and_motion": "O 79%, Sc 18%"}, {"frequency_cm-1": 261, "symmetry": "Bg", "area_percent_of_strongest": 2, "kinetic_energy_and_motion": "O 66%, Sc 32%"}, {"frequency_cm-1": 284, "symmetry": "Ag", "area_percent_of_strongest": 16, "kinetic_energy_and_motion": "Sc 58%, O 34%"}, {"frequency_cm-1": 297, "symmetry": "Bg", "area_percent_of_strongest": "<1", "kinetic_energy_and_motion": "O 50%, Sc 40%"}, {"frequency_cm-1": 304, "symmetry": "Bg", "area_percent_of_strongest": 5, "kinetic_energy_and_motion": "O 56%, Sc 42%"}, {"frequency_cm-1": 354, "symmetry": "Bg", "area_percent_of_strongest": 2, "kinetic_energy_and_motion": "O 97%; stretches Bi–O"}, {"frequency_cm-1": 361, "symmetry": "Ag", "area_percent_of_strongest": 2, "kinetic_energy_and_motion": "O 97%; stretches Bi–O"}, {"frequency_cm-1": 371, "symmetry": "Ag", "area_percent_of_strongest": 5, "kinetic_energy_and_motion": "O 99%; stretches Bi–O"}, {"frequency_cm-1": 400, "symmetry": "Ag", "area_percent_of_strongest": 100, "kinetic_energy_and_motion": "O 92%; stretches Sc–O and Bi–O"}, {"frequency_cm-1": 420, "symmetry": "Bg", "area_percent_of_strongest": 1, "kinetic_energy_and_motion": "O 94%; stretches Bi–O"}, {"frequency_cm-1": 432, "symmetry": "Ag", "area_percent_of_strongest": 11, "kinetic_energy_and_motion": "O 99%; stretches Bi–O and Sc–O"}, {"frequency_cm-1": 457, "symmetry": "Ag", "area_percent_of_strongest": 13, "kinetic_energy_and_motion": "O 96%; stretches Sc–O"}, {"frequency_cm-1": 460, "symmetry": "Bg", "area_percent_of_strongest": 3, "kinetic_energy_and_motion": "O 96%; stretches Sc–O"}, {"frequency_cm-1": 490, "symmetry": "Bg", "area_percent_of_strongest": 10, "kinetic_energy_and_motion": "O 96%; stretches Sc–O"}, {"frequency_cm-1": 512, "symmetry": "Ag", "area_percent_of_strongest": 60, "kinetic_energy_and_motion": "O 98%; stretches Sc–O"}, {"frequency_cm-1": 525, "symmetry": "Bg", "area_percent_of_strongest": 1, "kinetic_energy_and_motion": "O 98%; stretches Bi–O and Sc–O"}, {"frequency_cm-1": 651, "symmetry": "Bg", "area_percent_of_strongest": 1, "kinetic_energy_and_motion": "O 91%; stretches Sc–O"}, {"frequency_cm-1": 662, "symmetry": "Ag", "area_percent_of_strongest": "<1", "kinetic_energy_and_motion": "O 100%; stretches Sc–O"}], "optical_modes_by_where_symmetry_allows_them": {"Raman": "13Ag + 14Bg", "infrared": "15Au + 15Bu"}, "mean_electronic_permittivity": 5.27}, "ground_state": {"method": "r²SCAN", "program": "dft", "energy_above_hull_meV_per_atom": 25, "magnetic_order": "none"}, "notes_on_the_results": {"notes": ["Its lines under 50 cm⁻¹ aren't counted among the strongest, in the shares or in the efficiencies. They lie close to the laser's own line, and their areas go nearly as the inverse square of an unsure frequency. As calculated, and in percent of the strongest line above 50 cm⁻¹, the area is 24 at 49 cm⁻¹.", "The line at 206 cm⁻¹ is 75% as strong as the strongest, so the calculation's error could make them change places.", "In the vibration at 400 cm⁻¹, with the largest move of an atom taken as 0.1 Å, the first-order changes of length include −0.05 to +0.11 Å for Sc–O (2.08 to 2.17 Å long, and changing most at 2.17) and −0.10 to −0.03 Å for Bi–O (2.17 to 2.52 Å long, and changing most at 2.20).", "For the three strongest lines above 50 cm⁻¹, the sites with at least 15% of the kinetic energy are: O2 (35%), O3 (33%) and O1 (24%) in the Ag line at 400 cm⁻¹; O3 (47%) and O2 (24%) in the Ag line at 206 cm⁻¹; O2 (44%) and O3 (40%) in the Ag line at 512 cm⁻¹. An element's sites are numbered in the structure's order.", "A separate calculation of its harmonic spectrum, by frozen waves, found no imaginary mode at its own wavevectors.", "The remaining notes are on the crystal's structure and ground state.", "The crystal's relaxation began in space group Cc with 20 atoms in the primitive cell, and ended within 0.03 Å of the higher symmetry of space group C2/c.", "Without spin–orbit coupling, a wide gap in r²SCAN of an oxide of Bi is typically within about 10% of the measured edge of absorption."]}, "run_times": {"this_property": ["r²SCAN DFPT Γ-point phonons, permittivity and Born charges with their ground state (20 atoms, 32 k-points, further k-points of its own for the field's response): 2.5 min on 4 vCPUs (AMD EPYC 9R45).", "r²SCAN DFPT Γ-point phonons with their ground state (20 atoms, 147 k-points): 7 s on one H100 GPU.", "r²SCAN DFPT Raman tensors and χ⁽²⁾ with their ground state (20 atoms, 18 k-points, 48-point k-mesh for the density and further k-points of its own for the field's response): 3.5 min on 16 vCPUs (AMD EPYC).", "Together these used 67 vCPU-minutes and 7 s of an H100."]}}